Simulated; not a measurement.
{"formula": "C7H5NO5Sr", "space_group": "P-1", "property": "band gap", "method": {"name": "HSE06, without phonons or spin–orbit coupling, but for the values that name the coupling", "program": "dft"}, "notes": ["HSE06's band edges were sought on its k-mesh, at points where the ground state's bands lie at or near their edges, and where its own levels pointed to a narrower gap. So a place that symmetry doesn't fix is usually taken from those bands, and is only rough.", "Coordinates of k are in the reciprocal axes of the conventional cell."], "values": {"band_gap_eV": 4.27, "gap_type": "indirect", "valence_top_at": "zone-boundary point k = (0.5, 0, −0.5)", "conduction_bottom_at": "zone-boundary point k = (0, 0.5, −0.5)", "least_direct_gap_eV": 4.36, "least_direct_gap_at": "near k = (0.21, 0.28, 0.25)", "band_gap_with_spin_orbit_eV": 4.27}, "structure": {"cell": {"a": 6.377, "b": 6.771, "c": 9.953, "alpha": 94.79, "beta": 92.14, "gamma": 118.1}, "sites": [["Sr", "2i", 0.1872, 0.3731, 0.1173], ["C", "2i", 0.0859, 0.8248, 0.1953], ["C", "2i", 0.1693, 0.8041, 0.3348], ["C", "2i", 0.1934, 0.9584, 0.4428], ["C", "2i", 0.2449, 0.925, 0.5726], ["C", "2i", 0.2754, 0.6069, 0.474], ["C", "2i", 0.2863, 0.7446, 0.5895], ["C", "2i", 0.35, 0.7045, 0.7279], ["O", "2i", 0.0493, 0.9884, 0.181], ["O", "2i", 0.0533, 0.6724, 0.1026], ["O", "2i", 0.298, 0.7976, 0.8282], ["O", "2i", 0.4577, 0.2565, 0.9651], ["O", "2i", 0.4516, 0.586, 0.735], ["N", "2i", 0.213, 0.6311, 0.3497], ["H", "2i", 0.1687, 0.1004, 0.4225], ["H", "2i", 0.2548, 0.0372, 0.6598], ["H", "2i", 0.3155, 0.4697, 0.4838], ["H", "2i", 0.377, 0.1166, 0.9048], ["H", "2i", 0.4472, 0.7714, 0.9645]], "relaxed_in": "r²SCAN+rVV10", "starting_structure": "a measured one from the Crystallography Open Database"}, "ground_state": {"method": "r²SCAN+rVV10", "program": "dft", "energy_above_hull_meV_per_atom": 161, "band_gap_eV": 3.37, "magnetic_order": "none"}, "notes_on_the_results": {"notes": ["Spin–orbit coupling doesn't change the gap in r²SCAN on this structure, and so is taken not to change HSE06's."], "on_the_method": {"known_error": "In our tests on crystals other than halides to which it gave 4 to 6 eV, HSE06 missed 14 measured band gaps by 0.4 eV on average, nearly always too narrow, and 28 edges of absorption by as much, either way."}}, "run_times": {"this_property": ["HSE06 single point with band energies (38 atoms, 18 k-points, bands at 8 k-points): 46 s on 16 vCPUs (AMD EPYC).", "r²SCAN single point, 2 runs (38 atoms): 9 s (32 k-points) and 18 s (120 k-points) on 16 vCPUs (AMD EPYC).", "r²SCAN single point with band energies, 3 runs (38 atoms, 32 k-points): from 8 s (bands at 15 k-points) to 21 s (bands at 104 k-points) on 16 vCPUs (AMD EPYC), summing to 40 s.", "r²SCAN+SOC single point with band energies (38 atoms, 32 k-points, with a search for the band edges over many further k-points): 23 s on 16 vCPUs (AMD EPYC).", "Together these used 36 vCPU-minutes.", "Of these, the runs added for a study of the band edges with spin–orbit coupling (methods run: r²SCAN, r²SCAN+SOC) used 24 vCPU-minutes.", "A calculation may also rest on runs that weren't added for it."]}}